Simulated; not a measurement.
{"formula": "AgVCl5", "space_group": "C2/c", "property": "electric field gradients and quadrupole couplings", "method": {"name": "r²SCAN+U+rVV10 (U = 1 eV on V)", "program": "dft", "known_error": "In our tests on 74 crystals, none a known magnet or with a U, 83 quadrupole couplings lay typically 10% from the measured ones, but small ones can be far off, and in four salts with nearly degenerate d orbitals Fe's Mössbauer splittings were mostly 1.6 to 3 times too large."}, "notes": ["The gradients are for atoms at rest. Vzz is the tensor's principal value of largest size. A coupling is the size of eQVzz/h, for the isotope's tabulated quadrupole moment Q (Stone, IAEA, INDC(NDS)-0833, 2021). A site's number counts its element's sites in the structure's order.", "The gradients are those of the magnetic state, whose order, uneven filling of the orbitals or slight distortion can give a site a gradient or an asymmetry that the structure's symmetry forbids. Where it makes a site's atoms differ, the largest is given. An NQR line leaves out the hyperfine field of that order, which would split it.", "The remaining notes are on the crystal's structure and ground state.", "In our tests on five chlorides and bromides, the gap in r²SCAN with a U was up to 1.5 eV too narrow.", "r²SCAN+U+rVV10 can choose the wrong magnetic order, or give one to a crystal that really has none.", "A U can give moments to a compound with one d electron that really has none, as it does the metal SrVO₃, and VO₂, whose ions really pair."], "caution": "The crystal's structure or ground state is in some doubt; see the notes after the results.", "structure": {"cell": {"a": 9.352, "b": 16.455, "c": 6.088, "beta": 120.06}, "sites": [["Ag", "4a", 0, 0, 0], ["V", "4e", 0, 0.3554, 0.25], ["Cl", "4e", 0, 0.8893, 0.25], ["Cl", "8f", 0.1335, 0.2823, 0.126], ["Cl", "8f", 0.1792, 0.432, 0.5491]], "relaxed_in": "r²SCAN+U+rVV10 (U = 1 eV on V)", "starting_structure": "a calculated one from the Alexandria database"}, "values": {"sites": {"Ag": {"Vzz_1e21_V_per_m2": -17.5, "asymmetry": 0.19}, "V": {"Vzz_1e21_V_per_m2": 7.59, "asymmetry": 0.28, "isotope": "51V", "quadrupole_coupling_size_MHz": 9.54, "highest_NQR_line_MHz": 2.03}, "Cl1": {"Vzz_1e21_V_per_m2": -12.7, "asymmetry": 0.48, "Vzz_axis": "at 88° to its shortest bond (to Ag)", "isotope": "35Cl", "quadrupole_coupling_size_MHz": 25.0, "highest_NQR_line_MHz": 13.0}, "Cl2": {"Vzz_1e21_V_per_m2": 8.54, "asymmetry": 0.66, "Vzz_axis": "towards a neighbouring V", "isotope": "35Cl", "quadrupole_coupling_size_MHz": 16.9, "highest_NQR_line_MHz": 9.03}, "Cl3": {"Vzz_1e21_V_per_m2": 10.4, "asymmetry": 0.58, "Vzz_axis": "towards a neighbouring V", "isotope": "35Cl", "quadrupole_coupling_size_MHz": 20.6, "highest_NQR_line_MHz": 10.8}}}, "ground_state": {"method": "r²SCAN+U+rVV10", "program": "dft", "energy_above_hull_meV_per_atom": 97, "magnetic_order": "ferromagnetic", "kind_of_order_is_decided_in_this_method": false}, "notes_on_the_results": {"notes": ["By Löwdin's projections, Cl1's p orbital along the axis of Vzz holds 1.97 electrons, and the two across it 1.78 each on average; Cl2's p orbital along the axis of Vzz holds 1.63 electrons, and the two across it 1.83 each on average; Cl3's p orbital along the axis of Vzz holds 1.65 electrons, and the two across it 1.86 each on average. These counts move charge from anions to cations, so they compare only between sites with like neighbours, and to about 0.03 electron. In our tests such counts followed large changes of a gradient, but not always those of about 10%.", "The remaining notes are on the crystal's structure and ground state.", "The crystal's relaxation moved far from the starting structure.", "The magnetic order is undecided, since the lowest states are too close to rank with confidence.", "The gap depends on the order: in r²SCAN+U+rVV10 and on the same k-points, another state, with opposed spins and no net moment, has a gap that is 0.09 eV wider.", "The electrons with a U may settle in several states, and this is the lowest that a search found in this cell."]}, "run_times": {"this_property": ["r²SCAN+U+rVV10 single point with electric field gradients (14 atoms, 90 k-points, spin-polarised): 58 s on 16 vCPUs (Intel Xeon).", "r²SCAN+U+rVV10 single point (14 atoms, 90 k-points, spin-polarised): 49 s on 16 vCPUs (Intel Xeon).", "Together these used 29 vCPU-minutes."]}}